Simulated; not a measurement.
{"formula": "Ca6Ir7Al16", "space_group": "Fm-3m", "property": "relaxed structure and formation energy", "method": {"name": "r²SCAN", "program": "dft", "known_error": "On alloys and other crystals with few anions or none in our tests, it missed measured formation enthalpies by 0.05 eV per atom and volumes by 1.5% on average. Its competing phases and elements may have used any of our builds. Put on one zero, their energies agreed within 0.13 meV per atom in nine of ten, but about one magnetic run in fifty ended in another state."}, "notes": ["A learned potential took the relaxation's first steps, and DFT finished it. No distortion of lower symmetry was looked for, except any that an order of spins or orbitals brings, so the crystal may be unstable against one.", "The values with spin–orbit coupling rest on a further run, with no atom moved. All the others leave it out.", "The hull is built from a list of measured and predicted phases of these elements, in the same method. Most of those were relaxed by a learned potential and then loosely by DFT, which in a few left the potential's cell as it was.", "In our tests the cohesive energies of 22 transition metals missed by 0.4 eV per atom on average, and a compound carries its elements' errors in proportion.", "The states at the Fermi level are averaged over about 0.1 eV.", "A label such as Ir1 counts that element's sites, in the structure's order.", "The formation energy is relative to fcc Ca, fcc Ir and fcc Al.", "Our list of phases has no other structure of this formula, so none was compared."], "values": {"formation_energy_eV_per_atom": -0.821, "energy_above_hull_meV_per_atom": 0, "cohesive_energy_eV_per_atom": 4.95, "band_gap_eV": 0.0, "states_at_fermi_level_per_eV_per_atom": 0.27, "unenhanced_sommerfeld_coefficient_mJ_per_K2_per_mol_of_atoms": 0.64, "density_g_per_cm3": 6.69, "volume_Å3_per_atom": 17.26, "magnetic_order": "none", "formation_energy_with_spin_orbit_eV_per_atom": -0.814, "band_gap_with_spin_orbit_eV": 0.0, "states_at_fermi_level_with_spin_orbit_per_eV_per_atom": 0.36, "dimensions_of_bonding": 3, "is_polar": false, "nearest_neighbours_Å": {"Ir–Al": 2.58, "Ca–Al": 3.05}, "neighbours": {"Ca": "8 Al (4 at 3.05 and 4 at 3.12 Å), 4 Ir at 3.20 Å and 4 Ca at 3.69 Å", "Ir1": "8 Al at 2.61 Å [cube]", "Ir2": "8 Al (4 at 2.58 and 4 at 2.77 Å) and 4 Ca at 3.20 Å [icosahedron]", "Al1": "4 Ir (1 at 2.61 and 3 at 2.77 Å), 6 Al (3 at 2.78 and 3 at 3.02 Å) and 3 Ca at 3.05 Å", "Al2": "3 Ir at 2.58 Å, 6 Al (3 at 2.73 and 3 at 2.78 Å) and 3 Ca at 3.12 Å [icosahedron]"}, "lowest_mixture_of_other_formulas": [{"formula": "CaIrAl2", "space_group": "Pnma", "share_of_atoms": 0.621, "formation_energy_eV_per_atom": -0.79, "structure_is_by_analogy": true}, {"formula": "Ca2Ir3Al9", "space_group": "Cmcm", "share_of_atoms": 0.362, "formation_energy_eV_per_atom": -0.805}, {"formula": "IrAl", "space_group": "Pm-3m", "share_of_atoms": 0.017, "formation_energy_eV_per_atom": -1.037, "structure_is_from": "the Materials Project"}], "energy_above_that_mixture_meV_per_atom": -22}, "structure": {"cell": {"a": 12.605}, "sites": [["Ca", "24e", 0.2928, 0, 0], ["Ir", "4a", 0, 0, 0], ["Ir", "24d", 0, 0.25, 0.25], ["Al", "32f", 0.1196, 0.1196, 0.1196], ["Al", "32f", 0.3265, 0.3265, 0.3265]], "relaxed_in": "r²SCAN", "before_relaxation": {"source": "a guess, made by putting other elements into another crystal's structure, and relaxing or resizing it with learned potentials", "space_group": "Fm-3m", "cell": {"a": 12.661}, "sites": [["Ca", "24e", 0.2906, 0, 0], ["Ir", "4a", 0, 0, 0], ["Ir", "24d", 0, 0.25, 0.25], ["Al", "32f", 0.1203, 0.1203, 0.1203], ["Al", "32f", 0.3268, 0.3268, 0.3268]]}}, "notes_on_the_results": {"notes": ["The relaxed crystal is itself among the listed phases, one built by analogy with a form of Zr₆Ir₇Al₁₆.", "No lower state came from starting with parallel or opposed spins."]}, "run_times": {"relaxation_and_ground_state": ["The learned potential PET-MAD, first guess at the structure, which DFT may not use (29 atoms): 23 s on 4 vCPUs (AMD EPYC).", "r²SCAN single point, 2 runs (29 atoms): 14 s (4×4×4 k-mesh, light settings) and 31 s (3×3×3 k-mesh, spin-polarised) on 4 vCPUs (AMD EPYC).", "r²SCAN single point, 8 runs: from 10 s (29 atoms, 6×6×6 k-mesh) to 49 s (58 atoms, 32 k-points, spin-polarised, light settings) on 16 vCPUs (AMD EPYC), summing to 3.8 min.", "r²SCAN relaxation (29 atoms, 5×5×5 k-mesh, 5 steps): 12 s on 16 vCPUs (AMD EPYC).", "r²SCAN single point with band energies (29 atoms, 5×5×5 k-mesh, bands at 32 k-points): 13 s on 16 vCPUs (AMD EPYC).", "r²SCAN single point with density of states (29 atoms, 4×4×4 k-mesh, 8×8×8 k-mesh for the density of states): 13 s on 16 vCPUs (AMD EPYC).", "r²SCAN+SOC single point with density of states (29 atoms, 4×4×4 k-mesh, 8×8×8 k-mesh for the density of states): 45 s on 16 vCPUs (AMD EPYC).", "Together these used 88 vCPU-minutes."]}}